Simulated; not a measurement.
{"molecule": "InF2", "what": "The cross section and rate for the ionisation of indium difluoride by electrons, with its polarisability, in the gas", "formula": "F2In", "about": "Each species is calculated as one molecule in vacuum, in its lowest form found. Molecules are chosen to fill series, and some have never been made.", "series": ["The ions of MF2, in the gas", "The ions of InFX, in the gas", "The ions of InX2, in the gas", "The ions of InH₂₋ₙFₙ, in the gas", "The ions of InMe₂₋ₙFₙ, in the gas", "The ions of InFₙ, in the gas", "The ions of InF₂₋ₙClₙ, in the gas", "The ions of InF₂₋ₙBrₙ, in the gas", "The ions of InF₂₋ₙIₙ, in the gas", "The ions of InF₂₋ₙ(NH2)ₙ, in the gas", "The ions of InF₂₋ₙ(OH)ₙ, in the gas"], "method": {"structure": "The lowest form found of the neutral, a doublet, from starts that the learned potential OrbMol-v2 proposed. It was relaxed in ωB97X-D3(BJ), in PySCF.", "cross_section": "The binary-encounter-Bethe (BEB) model of Kim and Rudd (Phys. Rev. A 50, 3954), a formula with no fitted constant, on the binding and kinetic energies of Hartree–Fock orbitals from PySCF 2.15.1. Those are in def2-TZVP. The level with the largest share (98%) of the orbital that ωB97X-D3(BJ)'s ion lacks is moved to ωB97M-V's vertical ionisation energy, as is any that lies above that, and the others keep Hartree–Fock's energies, which are often too deep. The rates depend strongly on those levels, so they're rougher than the peak. It's the total over all the ions that a collision gives, but leaves out excitation followed by autoionisation. Orbitals of like energies are listed together. Atoms beyond Ne have that basis uncontracted, and SBKJC core potentials, after Huo and Kim (Chem. Phys. Lett. 319, 576). Ionisation from those cores is left out.", "on_G₀W₀'s_levels": "The same sum, on ωB97X-D3(BJ)'s orbitals in that basis, with their binding energies from PySCF's G₀W₀ (density-fitted, by analytic continuation), and with no level moved. Each estimates a band of the photoelectron spectrum, without spin–orbit coupling, though beyond about 20 eV a real band often breaks up into satellites. Levels that DFT puts deeper than 40 eV only keep DFT's energies, and are marked so. A level's make-up is Löwdin's, in the free atoms' orbitals. Each spin has levels of its own, which only roughly stand for the ion's multiplets.", "dipole_and_polarisability": "ωB97M-V without its VV10 term, in PySCF, with all electrons in x2c-TZVPPall and diffuse functions. The polarisability is the electronic part alone, from the dipole in small static fields."}, "checks_against_measurements": ["On 13 measured peak cross sections of main-group molecules (etchants, CO2 and halides of Si, Ga, Ge and Sn), BEB on Hartree–Fock's levels is off by a mean of 1.54 Å² (20.6%), and it misses the limits that were set beforehand (20% in values, 50% in their differences, and 85% of those with the right sign). Its mean signed error is -9.8%, and its largest is 3.71 Å². Its differences between related molecules are 38% off, and 10 of the 11 that are clearly not zero have the right sign. On those 13, BEB on G₀W₀'s levels is off by 22.7%, and misses the limits too. On 7 more (alcohols, oxides of nitrogen and C2H2), which are too few to judge, the two are off by 12.5% and 20.6%, or 16.1% and 19.5% with a rough value for SiMe4.", "The rates, and the cross sections away from the peak, aren't checked.", "On 240 measured photoelectron bands up to 20 eV, of 50 small closed-shell molecules with no metal (matched in order), G₀W₀ is off by a mean of 0.24 eV (1.6%) and at most 1.0 eV, which passes the limit of 3% that was set beforehand. On 58 measured first bands of closed shells, many with heavy atoms, G₀W₀ is off by a mean of 0.15 eV (1.3%) and at most 0.5 eV, which passes the limit of 3% that was set beforehand. Radicals' aren't checked.", "On 16 measured polarisabilities (of hydrides, halides, three metallocenes and OsO4), ωB97M-V is off by a mean of 0.31 Å³ (3.6%), which passes the limit of 6% that was set beforehand, as do its trends. It had no case like this one, so this counts as unchecked."], "vertical_ionisation_energy_eV": {"ωB97M-V": 10.09, "PBE0-D3(BJ)": 10.14, "r²SCAN-D4": 10.13, "B2GP-PLYP-D3(BJ)": 10.13, "CCSD(T)": 10.07}, "Hartree–Fock_orbitals_[binding_eV,kinetic_eV,electrons]": [[10.4, 30.9, 1, "moved to the ionisation energy"], [15.1, 83.5, 1], [15.7, 82.3, 6], [16.0, 80.6, 2], [16.6, 82.3, 1], [16.8, 71.5, 1], [17.7, 71.2, 1], [29.4, 122.9, 10], [40.7, 104.2, 4], [98.8, 89.6, 6], [146.1, 59.7, 2], [713.6, 1013.5, 4]], "BEB_cross_section_Å²": {"12 eV": 0.129, "15 eV": 0.319, "20 eV": 1.14, "30 eV": 2.63, "50 eV": 4.44, "70 eV": 5.21, "100 eV": 5.56, "200 eV": 5.16, "500 eV": 3.48, "1000 eV": 2.25}, "its_peak": {"eV": 114, "Å²": 5.59}, "BEB_rate_coefficient_for_Maxwellian_electrons_m³_per_s": {"kT = 2 eV": {"value": 6.4e-17, "with_the_methods'_highest_and_lowest_ionisation_energies": [6.3e-17, 6.5e-17]}, "kT = 3 eV": {"value": 5.7e-16, "with_the_methods'_highest_and_lowest_ionisation_energies": [5.6e-16, 5.7e-16]}, "kT = 5 eV": {"value": 4.2e-15, "with_the_methods'_highest_and_lowest_ionisation_energies": [4.2e-15, 4.3e-15]}, "kT = 10 eV": {"value": 2.7e-14, "with_the_methods'_highest_and_lowest_ionisation_energies": [2.7e-14, 2.7e-14]}}, "on_G₀W₀'s_levels": {"G₀W₀_levels_[binding_eV,kinetic_eV,electrons,make-up]": [[10.1, 42.0, 1, "56% In 5s, 25% F 2p"], [13.6, 84.3, 6, "96% F 2p"], [13.9, 80.3, 3, "94% F 2p"], [14.5, 83.9, 1, "94% F 2p"], [15.2, 67.2, 1, "73% F 2p, 21% In 5s"], [15.9, 66.0, 1, "69% F 2p, 26% In 5s"], [25.9, 121.6, 3, "95% In 4d"], [26.3, 121.5, 7, "99% In 4d"], [34.7, 105.0, 4, "90% F 2s"], [86.3, 89.8, 6, "100% In 4p", "DFT's"], [129.4, 60.4, 2, "100% In 4s", "DFT's"], [672.3, 1012.9, 4, "100% F 1s", "DFT's"]], "BEB_cross_section_Å²": {"12 eV": 0.103, "15 eV": 0.461, "20 eV": 1.63, "30 eV": 3.41, "50 eV": 5.48, "70 eV": 6.31, "100 eV": 6.66, "200 eV": 6.08, "500 eV": 4.05, "1000 eV": 2.59}, "its_peak": {"eV": 108, "Å²": 6.67}, "BEB_rate_coefficient_for_Maxwellian_electrons_m³_per_s": {"kT = 2 eV": 7.5e-17, "kT = 3 eV": 7.4e-16, "kT = 5 eV": 5.7e-15, "kT = 10 eV": 3.4e-14}, "agreement": "Its first level, at 10.13 eV, is within 1% of ωB97M-V's vertical ionisation energy. Its peak is 19% above that on Hartree–Fock's levels, and its rate at kT = 3 eV is 30% above theirs."}, "in_ωB97M-V": {"dipole_moment_D": 3.33, "mean_polarisability_Å³": 5.63}, "atoms_in_ωB97X-D3(BJ)_Å": "In 0.000 0.000 0.000; F 0.965 0.399 -1.656; F 0.888 -1.216 1.251", "run_times": ["ωB97X-D3(BJ) relaxations of a neutral species, with its vibrations, and its single points in four functionals and with spin–orbit coupling, and its ions at that structure, its Hartree–Fock orbitals and its dipole in small fields, in PySCF (3 atoms): 140 s on 4 vCPUs (AMD EPYC).", "ωB97X-D3(BJ) single points of a neutral and its cation, with the neutral's Hartree–Fock orbitals and G0W0 levels, in PySCF (3 atoms): 29 s on 4 vCPUs (AMD EPYC)."]}